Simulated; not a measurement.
{"formula": "Ga2GeSb", "space_group": "I-42d", "property": "Bader charges", "method": {"name": "r²SCAN+rVV10, with Bader's analysis of the density", "program": "our DFT code", "known_error": "In our tests on over 100 crystals, our DFT code's and VASP's mean charges of an element differed by 0.01 e in the median, and by about 0.3 e at most, in perchlorates, where our DFT code's match a calculation with all the electrons."}, "notes": ["A Bader charge is not an oxidation state: in a salt it's usually smaller, and in an alloy it also counts how the atoms share the space.", "Our own script averages the atoms' charges, and gives any maximum of the density on a bond between two like atoms of a non-metal or metalloid to those atoms.", "Electrons between the atoms, as in an electride, count as an atom's unless the density has a maximum there.", "The values leave out spin–orbit coupling."], "structure": {"cell": {"a": 5.89, "c": 11.739}, "sites": [["Ga", "8d", 0.2208, 0.25, 0.125], ["Ge", "4a", 0, 0, 0], ["Sb", "4b", 0, 0, 0.5]], "relaxed_in": "r²SCAN+rVV10", "starting_structure": "a calculated one from the Alexandria database"}, "values": {"mean_charges_e": {"Ga": 0.3, "Ge": -0.31, "Sb": -0.3}, "mean_basin_volumes_Å3": {"Ga": 20.4, "Ge": 26.2, "Sb": 34.8}}, "ground_state": {"method": "r²SCAN+rVV10", "program": "our DFT code", "energy_above_hull_meV_per_atom": 92, "magnetic_order": "none"}, "run_times": {"this_property": ["Our DFT code, r²SCAN+rVV10 single point with Bader charges (8 atoms, 432 k-points): 43 s on 4 vCPUs (Intel Xeon)."]}}